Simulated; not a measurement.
{"formula": "KTl2Sn2Br7", "space_group": "Imm2", "property": "relaxed structure and formation energy", "method": {"name": "r²SCAN+rVV10", "program": "our DFT code"}, "notes": ["A learned potential took the relaxation's first steps, and DFT finished it. No distortion of lower symmetry was looked for, except any that an order of spins or orbitals brings, so the crystal may be unstable against one.", "The values with spin–orbit coupling rest on a further run, with no atom moved. All the others leave it out. In our tests on six compounds, our DFT code and VASP differed by 0.01 eV per atom on average in the coupling's effect on the formation energy.", "The hull is built from a list of measured and predicted phases of these elements, in the same method. Most of those were relaxed by a learned potential and then loosely by DFT, which in a few left the potential's cell as it was.", "Without spin–orbit coupling, which lowers free atoms of Tl, Pb, Bi and Po, the cohesive energy is too high.", "A label such as Br1 counts that element's sites, in the structure's order.", "The formation energy is relative to bcc K, hcp Tl, grey Sn and solid Br₂.", "Our list of phases has no other structure of this formula, so none was compared.", "Without spin–orbit coupling, the gap in r²SCAN+rVV10 of a halide of Tl or Pb is typically about 10% too narrow.", "With spin–orbit coupling a gap in r²SCAN+rVV10 is usually too narrow, so it needn't be nearer the real one than the gap without."], "structure": {"cell": {"a": 5.756, "b": 24.38, "c": 6.418}, "sites": [["K", "2a", 0, 0, 0], ["Tl", "4d", 0, 0.2906, 0.512], ["Sn", "4d", 0, 0.387, 0.909], ["Br", "2b", 0, 0.5, 0.7916], ["Br", "4d", 0, 0.1135, 0.3517], ["Br", "4d", 0, 0.2662, 1.034], ["Br", "4d", 0, 0.4163, 0.3101]], "relaxed_in": "r²SCAN+rVV10", "before_relaxation": {"source": "a calculated one from the Alexandria database", "space_group": "Imm2", "cell": {"a": 5.766, "b": 25.562, "c": 6.635}, "sites": [["K", "2a", 0, 0, 0], ["Tl", "4d", 0, 0.2901, 0.4723], ["Sn", "4d", 0, 0.39, 0.8984], ["Br", "2b", 0, 0.5, 0.7832], ["Br", "4d", 0, 0.1123, 0.3066], ["Br", "4d", 0, 0.2713, 0.9922], ["Br", "4d", 0, 0.4147, 0.2966]]}}, "values": {"formation_energy_eV_per_atom": -1.001, "energy_above_hull_meV_per_atom": 81, "cohesive_energy_eV_per_atom": 2.91, "band_gap_eV": 1.92, "gap_is_direct": true, "least_direct_gap_eV": 1.92, "density_g_per_cm3": 4.59, "volume_Å3_per_atom": 37.52, "magnetic_order": "none", "formation_energy_with_spin_orbit_eV_per_atom": -0.968, "band_gap_with_spin_orbit_eV": 1.73, "least_direct_gap_with_spin_orbit_eV": 1.73, "dimensions_of_bonding": 3, "is_polar": true, "nearest_neighbours_Å": {"Sn–Br": 2.67, "Tl–Br": 3.12, "K–Br": 3.43}, "neighbours": {"K": "8 Br (2 at 3.43, 2 at 3.57 and 4 at 3.73 Å)", "Tl": "5 Br at 3.12 to 3.40 Å and 1 Sn at 3.47 Å", "Sn": "5 Br at 2.67 to 3.05 Å and 1 Tl at 3.47 Å", "Br1": "2 Sn at 2.86 Å (149° apart) and 2 K at 3.43 Å", "Br2": "2 Sn at 2.90 Å (165° apart) and 1 K at 3.57 Å", "Br3": "1 Sn at 3.05 Å and 4 Tl (1 at 3.12, 2 at 3.20 and 1 at 3.40 Å)", "Br4": "1 Sn at 2.67 Å, 1 Tl at 3.33 Å (Sn–Br–Tl 97°) and 2 K at 3.73 Å"}, "lowest_mixture_of_other_formulas": [{"formula": "Tl3SnBr5", "space_group": "P2_12_12_1", "share_of_atoms": 0.5, "formation_energy_eV_per_atom": -0.927, "structure_is_by_analogy": true}, {"formula": "KSn2Br5", "space_group": "I4/mcm", "share_of_atoms": 0.444, "formation_energy_eV_per_atom": -1.143, "structure_is_from": "the Materials Project"}, {"formula": "KBr", "space_group": "Fm-3m", "share_of_atoms": 0.056, "formation_energy_eV_per_atom": -1.979, "structure_is_from": "the Materials Project"}], "energy_above_that_mixture_meV_per_atom": 81}, "notes_on_the_results": {"notes": ["Through its 5 Br, Tl shares edges with 4 Tl and 1 Sn, and corners with 4 Tl (Tl–Br–Tl 128 to 159°) and 3 Sn. Through its 5 Br, Sn shares an edge with 1 Tl, and corners with 3 Tl and 3 Sn (Sn–Br–Sn 149 to 165°). That count leaves out K.", "No moments survive from a start with parallel spins.", "The band gap is direct, at the zone-boundary point k = (0.5, 0.5, 0.5). The valence bands are as high at the zone-boundary point k = (0.5, 0, 0.5), to within 0.01 eV. Here k is in the reciprocal axes of the conventional cell."], "on_the_method": {"known_error": "On compounds with a large volume per atom in our tests, it missed measured formation enthalpies by 0.06 eV per atom and volumes by 1.7% on average. Its competing phases and elements may have used any of our builds. Put on one zero, their energies agreed within 0.13 meV per atom in nine of ten, but about one magnetic run in fifty ended in another state."}}, "run_times": {"relaxation_and_ground_state": ["The learned potential PET-MAD, first guess at the structure, which DFT may not use (12 atoms): 15 s on 4 vCPUs (AMD EPYC).", "Our DFT code, r²SCAN+rVV10 single point, 2 runs (12 atoms): 12 s (15 k-points) and 46 s (25 k-points, spin-polarised) on 4 vCPUs (Intel Xeon).", "Our DFT code, r²SCAN+rVV10 relaxation, 2 runs (12 atoms): 21 s (25 k-points, 9 steps) and 23 s (100 k-points, 5 steps) on 16 vCPUs (Intel Xeon).", "Our DFT code, r²SCAN+rVV10 single point with band energies, 2 runs (12 atoms, 25 k-points): 14 s (bands at 32 k-points) and 19 s (bands at 60 k-points) on 16 vCPUs (Intel Xeon).", "Our DFT code, r²SCAN+rVV10 single point with band energies (12 atoms, 25 k-points, bands at 15 k-points): 28 s on 4 vCPUs (Intel Xeon).", "Our DFT code, r²SCAN+rVV10+SOC single point with band energies, 2 runs (12 atoms, 15 k-points): 21 s (bands at 10 k-points) and 26 s (with a search for the band edges over many further k-points) on 16 vCPUs (Intel Xeon).", "Together these used 40 vCPU-minutes."]}}